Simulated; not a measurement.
{"formula": "B", "space_group": "R-3m", "property": "effective masses", "method": {"name": "r²SCAN without spin–orbit coupling or phonons, as the bare bands' conductivity masses, averaged over each edge's carriers at 300 K", "program": "The DFT code and BoltzTraP2 26.3.1", "known_error": "In our tests against HSE06 with spin–orbit coupling, r²SCAN's mean masses were 8% off for the electrons of 12 semiconductors and 13% off for the holes of nine, which were mostly too light."}, "notes": ["A carrier's mass is the harmonic mean over directions.", "The distance to the next band is the least at one k-point, among the states within 0.1 eV of the edge.", "Coordinates of k are in the reciprocal axes of the conventional cell.", "The remaining notes are on the crystal's structure and ground state.", "The gap in r²SCAN is typically 20 to 30% too narrow, by our tests."], "caution": "Some of these results are doubtful; see the notes after them.", "structure": {"cell": {"a": 4.899, "c": 12.514}, "sites": [["B", "18h", 0.1185, 0.8815, 0.3914], ["B", "18h", 0.1371, 0.8629, 0.1424]], "relaxed_in": "r²SCAN", "starting_structure": "a measured one from the Crystallography Open Database"}, "values": {"electron_mass_mₑ": 0.76, "electron_masses_by_direction_mₑ": {"in the ab plane": 0.61, "along c": 1.5}, "electron_density_of_states_mass_mₑ": 3.0, "effective_density_of_conduction_states_at_300_K_per_cm3": 1.3e+20, "conduction_bottom_at": "near k = (0, 0.59, 0.41)", "distance_to_the_next_conduction_band_eV": 0.98, "hole_mass_mₑ": 0.28, "hole_masses_by_direction_mₑ": {"in the ab plane": 0.2, "along c": 2.2}, "hole_density_of_states_mass_mₑ": 0.43, "effective_density_of_valence_states_at_300_K_per_cm3": 7.1e+18, "valence_top_at": "zone-boundary point k = (0, 0, 1.5)", "distance_to_the_next_valence_band_eV": 1.81}, "measured": ["Measured on B (β-rhombohedral, R-3m): electron mass 4.5 m_e.", "Measured on B (β-rhombohedral, R-3m): hole mass 1.8 m_e."], "ground_state": {"method": "r²SCAN", "program": "dft", "energy_above_hull_meV_per_atom": 0, "magnetic_order": "none"}, "notes_on_the_results": {"notes": ["HSE06 puts the conduction bottom at Γ, so the electrons' masses may differ from these.", "The remaining notes are on the crystal's structure and ground state.", "Learned potentials relaxed some other structures of this formula and put them higher, and DFT didn't calculate them, so one may still be lower."]}, "run_times": {"this_property": ["r²SCAN single point with band energies, 2 runs (12 atoms, 5×5×5 k-mesh): 1 s (bands at 1 k-point) and 2 s (bands at 85 k-points) on 4 vCPUs (AMD EPYC).", "r²SCAN single point with band energies, 4 runs (12 atoms, 5×5×5 k-mesh): from 2 s (bands at 274 k-points) to 4 s (bands at 320 k-points) on 16 vCPUs (AMD EPYC), summing to 12 s.", "BoltzTraP2, band interpolation and Boltzmann transport (12 atoms, 2 bands, 574 irreducible k-points): 10 s on 4 vCPUs (AMD EPYC).", "Together these used 4.1 vCPU-minutes."]}}